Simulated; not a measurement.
{"formula": "Hg3HfSe2Cl6", "space_group": "P2_1/c", "property": "lattice thermal conductivity", "of": {"temperature_K": 300}, "method": {"name": "the phonons' Boltzmann equation with three-phonon, four-phonon and isotope scattering, and wave-like tunnelling between branches, on forces from r²SCAN+rVV10", "program": "The DFT code, phono3py 4.13 and FourPhonon 1.3, with our own scripts for the force constants", "known_error": "Our test against measurement left out runs that failed such a check."}, "notes": ["An element's sites are numbered in the order in which the structure lists them.", "Wavevectors q are in the reciprocal axes of the conventional cell.", "The values leave out spin–orbit coupling.", "The remaining notes are on the crystal's structure and ground state.", "The gap of a halide in r²SCAN+rVV10 is typically 25 to 35% too narrow, by our tests."], "caution": "Some of these results are doubtful; see the notes after them.", "structure": {"cell": {"a": 6.525, "b": 7.512, "c": 13.135, "beta": 92.38}, "sites": [["Hg", "2a", 0, 0, 0], ["Hg", "4e", 0.0027, 0.1978, 0.2644], ["Hf", "2d", 0.5, 0, 0.5], ["Se", "4e", 0.1891, 0.539, 0.67], ["Cl", "4e", 0.1804, 0.6462, 0.9417], ["Cl", "4e", 0.3515, 0.0572, 0.6653], ["Cl", "4e", 0.3646, 0.2175, 0.9319]], "relaxed_in": "r²SCAN+rVV10", "starting_structure": "a measured one from the Crystallography Open Database"}, "values": {"conductivity_W_per_m_K": null}, "ground_state": {"method": "r²SCAN+rVV10", "program": "dft", "energy_above_hull_meV_per_atom": 0, "magnetic_order": "none"}, "notes_on_the_results": {"notes": ["The conductivity isn't settled, since much of the heat would pass by tunnelling between modes, which this method overestimates in a crystal of weakly bound layers, chains or molecules.", "The solution itself came to 0.52 W/(m K), as a mean over directions. That and the figures below may be far off, and count as no values. The force constants were fitted to the forces in 70 randomly displaced supercells, with Born charges found by perturbation theory with r²SCAN.", "By direction, the solution came to 0.40 W/(m K) along a, 0.57 along b and 0.58 along c, and its principal values are 0.39, 0.57 and 0.59. The lowest lies 9° from the normal to b and c. The lowest isn't settled, since much of it is tunnelling between modes, which this method overestimates across weakly bound layers or chains.", "The heat capacity is 1.47 MJ/(m³ K). In displacements as large as classical thermal motion's, the cubic forces are 20% of the harmonic ones. The strongest bonds set that figure, which says little of a loosely held atom. Over all the modes, most of which carry little heat, the phonons' widths are on average 5.7% of their frequencies. Four-phonon collisions make 22% of the scattering of those that carry the heat.", "Half of the heat is carried by phonons below 18 cm⁻¹, and nine tenths below 67, in a spectrum that reaches 331 and whose widest gap runs from 192 to 222. Half is carried by free paths of over 15 nm, in modes that hold 0.51% of the heat capacity. Half is carried by phonons that are faster than 1.2 km/s, and half by those that live longer than 11 ps. These medians follow whichever modes still carry the heat, so more scattering can raise them.", "By frequency, in steps of 20 cm⁻¹ from zero, the shares of the heat are 56, 25, 7, 3, 2, 0, 0, 1 and 1%, with 4% above 180. By branch, counted from the lowest at each wavevector, the first 6 carry 28, 21, 18, 3, 2 and 1%, and the other 66 together 27%.", "These are the 8 modes with the largest shares of the heat on this mesh of 315 wavevectors, each with its number of equivalent wavevectors, its frequency, speed and lifetime, and their joint share: branch 1 at q = (0, 1/7, 1/5), ×4, 9 cm⁻¹, 1.8 km/s, 34 ps, 3.9%; branch 3 at q = (0, 0, 1/5), ×2, 14 cm⁻¹, 2.7 km/s, 30 ps, 3.7%; branch 1 at q = (0, 0, 1/5), ×2, 7 cm⁻¹, 1.5 km/s, 65 ps, 2.5%; branch 3 at q = (1/9, 0, 0), ×2, 14 cm⁻¹, 2.3 km/s, 21 ps, 2.3%; branch 3 at q = (0, 1/7, 1/5), ×4, 21 cm⁻¹, 2.0 km/s, 15 ps, 2.3%; branch 3 at q = (0, 1/7, 0), ×2, 15 cm⁻¹, 2.3 km/s, 18 ps, 2.2%; branch 2 at q = (1/9, 1/7, 0), ×4, 12 cm⁻¹, 1.7 km/s, 21 ps, 2.2%; branch 1 at q = (1/9, 1/7, 0), ×4, 9 cm⁻¹, 1.2 km/s, 35 ps, 2.0%. The modes nearest Γ also stand for the longer waves that the mesh misses, so their shares, and those of the lowest frequencies, depend on the mesh. The four-phonon rates are sampled at random, so the lifetime and share of a mode that is scattered mostly that way can be far off.", "It would be 22% higher without four-phonon scattering, 1% higher with one isotope of each element, and the same by relaxation times. Tunnelling between modes gives 29% of it, or 0.15 W/(m K), which is left out of the shares of the heat above. Our own correction for the longest sound waves, which phono3py's mesh samples poorly, gives 11% of the conductivity. In grains of 100 nm, whose walls scatter every phonon, it is 0.44 W/(m K), or 85% as much. That includes 0.15 W/(m K) of tunnelling, which was calculated again with the walls' scattering added to the modes' widths. Of the heat in those grains, tunnelling aside, half is carried below 21 cm⁻¹ and nine tenths below 81, and the lowest three branches carry 59%. Tunnelling isn't calculated again for the mean values without four-phonon scattering and with one isotope of each element, but is held at 0.15 W/(m K).", "By the fitted force constants, the lowest optical mode at Γ is 26 cm⁻¹, with 92% of its kinetic energy on Hg (92% on Hg2); and the lowest mode of the waves that double the cell, at q = (1/2, 1/2, 1/2), is 16 cm⁻¹, with 61% of its kinetic energy on Hg (33% on Hg2 and 28% on Hg1), 16% on Se and 13% on Cl. Under 40 cm⁻¹ the fit can be off by tens of cm⁻¹, and can hide a weak instability. A mode can be low because its atoms are heavy, so these shares needn't show which atom is held most loosely.", "At 300 K its phonons are strongly damped. Heat then also shifts their frequencies, which is left out, and can change the value by a third or more.", "A separate calculation of its harmonic spectrum, by frozen waves, found no imaginary mode at its own wavevectors."]}, "run_times": {"this_property": ["Drawing of randomly displaced supercells: 2 s on 4 vCPUs (AMD EPYC).", "r²SCAN+rVV10 single point, 74 runs: from 9 s (72 atoms, 2 k-points) to 62 s (120 atoms, 6 k-points) on 16 vCPUs, summing to 27 min.", "r²SCAN DFPT permittivity and Born charges with their ground state (24 atoms, 18 k-points, further k-points of its own for the field's response): 2.1 min on 4 vCPUs (Intel Xeon Platinum 8488C).", "phono3py and FourPhonon, phonon Boltzmann transport with three-phonon scattering and randomly sampled four-phonon processes, after a fit of force constants to given forces (24 atoms, 315 three-phonon q-points): 9.0 min on 16 vCPUs (AMD EPYC).", "Together these used 9.8 vCPU-hours."]}}